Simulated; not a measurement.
{"formula": "Mg2SnSiP4", "space_group": "I-4", "property": "core-level binding energy in X-ray photoemission", "of": {"line": "Si 2p3/2"}, "method": {"name": "HSE06 without the valence electrons' spin–orbit coupling, with a core electron taken out of one atom in a supercell of 64 atoms, and the valence electrons relaxed (ΔSCF)", "program": "dft", "known_error": "In our tests without moments, this calculation in HSE06 missed 25 measured lines of B to Ti by 0.45 eV on average, mostly on the low side."}, "notes": ["The hole leaves the supercell charged. The DFT code adds 0.23 eV for its periodic images, with the electrons' permittivity of 7.8 to 8.3 that it gives in r²SCAN.", "Counted from the valence band's top, an energy tells as much of that top as of the atom's charge, and a spectrum that is counted from the Fermi level would lie higher.", "The energies are the calculation's own, with no measured line to set their scale. In the supercell, the DFT code's search for a lower state of the electrons was off. Satellites, vibrations and surfaces are left out.", "The remaining notes are on the crystal's structure and ground state.", "The gap in r²SCAN is typically 20 to 30% too narrow, by our tests."], "structure": {"cell": {"a": 5.8, "c": 10.888}, "sites": [["Mg", "2a", 0, 0, 0], ["Mg", "2c", 0, 0.5, 0.25], ["Sn", "2b", 0, 0, 0.5], ["Si", "2d", 0, 0.5, 0.75], ["P", "8g", 0.2287, 0.273, 0.8661]], "relaxed_in": "r²SCAN", "starting_structure": "a calculated one from the Open Quantum Materials Database"}, "values": {"binding_energy_from_the_valence_band_top_eV": 99.42, "counted_from": "the valence band's top"}, "ground_state": {"method": "r²SCAN", "program": "dft", "energy_above_hull_meV_per_atom": 4, "magnetic_order": "none"}, "notes_on_the_results": {"notes": ["The same calculation in plain r²SCAN gives 101.33 eV. Part of that difference is the core's own, and alike in all of the element's crystals."]}, "run_times": {"this_property": ["HSE06 single point (8 atoms, 72 k-points): 18 s on 16 vCPUs (AMD EPYC).", "r²SCAN DFPT permittivity and Born charges with their ground state (8 atoms, 5×5×5 k-mesh, further k-points of its own for the field's response): 14 s on 16 vCPUs (AMD EPYC).", "pydefect, image-charge correction: 2 s on 4 vCPUs (AMD EPYC).", "HSE06 ΔSCF core-level binding energy from a ground state and a spin-polarised core-hole run (64 atoms, 9 k-points): 20 min on 32 vCPUs (AMD EPYC).", "r²SCAN single point (8 atoms, 72 k-points): 7 s on 4 vCPUs (AMD EPYC).", "r²SCAN ΔSCF core-level binding energy from a ground state and a spin-polarised core-hole run (64 atoms, 9 k-points): 75 s on 16 vCPUs (AMD EPYC).", "Together these used 11 vCPU-hours."]}}